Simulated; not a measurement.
{"formula": "PrV2O6(IO3)", "space_group": "Pbcm", "property": "electric field gradients and quadrupole couplings", "method": {"name": "r²SCAN", "program": "our DFT code", "known_error": "In our tests on 74 crystals, 83 quadrupole couplings of various elements lay typically 10% from the measured ones, and within 25% four times in five, though small ones can be far off."}, "notes": ["The gradients are for atoms at rest. Vzz is the tensor's principal value of largest size. A coupling is the size of eQVzz/h, for the isotope's tabulated quadrupole moment Q (Stone, IAEA, INDC(NDS)-0833, 2021). A site's number counts its element's sites in the structure's order.", "Spin–orbit coupling is left out, which can move the gradients at and beside I. In our tests it moved some heavy elements' by next to nothing, and Bi's in Bi₂Se₃ by over half.", "Any hyperfine field from the 4f moments of Pr is left out.", "The remaining notes are on the crystal's structure and ground state.", "Pr is calculated as trivalent, with its 4f electrons held in the core, so their moment and levels are left out. Its PAW file is pslibrary's, regenerated with an added f projector that was set by agreement with VASP.", "Pr's filled 4f level can really lie above the anions' bands, and narrow the gap greatly.", "The gap in r²SCAN is usually too narrow, unless a real 4f level lies inside it.", "The ground state's values with spin–orbit coupling are our DFT code's without it, plus the changes that VASP finds in r²SCAN, since our DFT code can't add it with our PAW files that hold 4f electrons in the core."], "caution": "Some of these results are doubtful; see the notes after them.", "values": {"sites": {"Pr": {"Vzz_1e21_V_per_m2": null}, "V1": {"Vzz_1e21_V_per_m2": 4.25, "asymmetry": 0.13, "isotope": "51V", "quadrupole_coupling_size_MHz": 5.34, "highest_NQR_line_MHz": 1.14}, "V2": {"Vzz_1e21_V_per_m2": -5.04, "asymmetry": 0.42, "isotope": "51V", "quadrupole_coupling_size_MHz": 6.34, "highest_NQR_line_MHz": 1.33}, "I": {"Vzz_1e21_V_per_m2": -53.2, "asymmetry": 0.09, "Vzz_axis": "at 60° to its shortest bond (to O)", "isotope": "127I", "quadrupole_coupling_size_MHz": 885, "highest_NQR_line_MHz": 265}, "O1": {"Vzz_1e21_V_per_m2": -5.01, "asymmetry": 0.8, "isotope": "17O", "quadrupole_coupling_size_MHz": 3.1, "highest_NQR_line_MHz": 0.848}, "O2": {"Vzz_1e21_V_per_m2": -3.71, "asymmetry": 0.72, "isotope": "17O", "quadrupole_coupling_size_MHz": 2.3, "highest_NQR_line_MHz": 0.637}, "O3": {"Vzz_1e21_V_per_m2": -3.31, "asymmetry": 0.03, "isotope": "17O", "quadrupole_coupling_size_MHz": 2.05, "highest_NQR_line_MHz": 0.615}, "O4": {"Vzz_1e21_V_per_m2": 4.11, "asymmetry": 0.99, "isotope": "17O", "quadrupole_coupling_size_MHz": 2.55, "highest_NQR_line_MHz": 0.674}, "O5": {"Vzz_1e21_V_per_m2": 14.2, "asymmetry": 0.19, "isotope": "17O", "quadrupole_coupling_size_MHz": 8.79, "highest_NQR_line_MHz": 2.62}, "O6": {"Vzz_1e21_V_per_m2": 13.2, "asymmetry": 0.18, "isotope": "17O", "quadrupole_coupling_size_MHz": 8.18, "highest_NQR_line_MHz": 2.44}, "O7": {"Vzz_1e21_V_per_m2": -4.24, "asymmetry": 0.51, "isotope": "17O", "quadrupole_coupling_size_MHz": 2.63, "highest_NQR_line_MHz": 0.753}}}, "structure": {"cell": {"a": 7.063, "b": 14.537, "c": 7.247}, "sites": [["Pr", "4d", 0.149, 0.0481, 0.25], ["V", "4c", 0.4667, 0.25, 0], ["V", "4d", 0.181, 0.7716, 0.25], ["I", "4d", 0.2969, 0.4438, 0.25], ["O", "4c", 0.7402, 0.25, 0], ["O", "4d", 0.0114, 0.695, 0.25], ["O", "4d", 0.0843, 0.8746, 0.25], ["O", "4d", 0.4668, 0.7782, 0.25], ["O", "4d", 0.4763, 0.9982, 0.25], ["O", "8e", 0.1746, 0.51, 0.0712], ["O", "8e", 0.3337, 0.1587, 0.0435]], "relaxed_in": "r²SCAN", "starting_structure": "a measured one from the Crystallography Open Database"}, "ground_state": {"method": "r²SCAN", "program": "our DFT code", "energy_above_hull_meV_per_atom": 0, "magnetic_order_without_4f_moments": "none"}, "notes_on_the_results": {"notes": ["In 10²¹ V/m², Vzz comes out as +3.06 (asymmetry 0.49) at Pr. That isn't given as a value, since the 4f electrons are frozen as a round shell, which leaves out their own gradient.", "Among the atoms of I, Vzz lies along 2 different directions.", "By Löwdin's projections, I's p orbital along the axis of Vzz holds 1.13 electrons, and the two across it 0.83 each on average. These counts move charge from anions to cations, so they compare only between sites with like neighbours, and to about 0.03 electron. In our tests such counts followed large changes of a gradient, but not always those of about 10%.", "Where the asymmetry is near 1, Vzz's sign and axis say little."]}, "run_times": {"this_property": ["Our DFT code, r²SCAN single point with electric field gradients (52 atoms, 60 k-points): 33 s on 16 vCPUs (AMD EPYC).", "Our DFT code, r²SCAN single point (52 atoms, 60 k-points): 51 s on 16 vCPUs (AMD EPYC).", "Together these used 22 vCPU-minutes."]}}